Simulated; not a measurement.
{"formula": "NbO(N2H6)F5·H2O", "space_group": "Pnma", "property": "spin–orbit splittings at the band edges", "method": {"name": "r²SCAN with spin–orbit coupling", "program": "dft", "known_error": "In our tests on 11 semiconductors with no atom heavier than tellurium, r²SCAN's split-off energies were typically 5% under the measured ones (in Carrier and Wei, arXiv:cond-mat/0403409), while its gaps are usually too narrow, and its spin splittings have had only one test against measurement (Sakano et al., arXiv:1205.3005)."}, "notes": ["The bands, and so the gap, were made self-consistent with spin–orbit coupling, with no atom moved.", "The crystal has an inversion, which with time reversal keeps every level twofold, so no band's spins are split.", "The remaining notes are on the crystal's structure and ground state.", "In a wide-gap oxide of Ti, V, Nb, Ta, Mo or W, the gap in r²SCAN+rVV10 is typically 0 to 15% below the measured edge of absorption, by our tests."], "structure": {"cell": {"a": 9.204, "b": 8.811, "c": 7.504}, "sites": [["N", "8d", 0.0465, 0.0244, 0.0711], ["H", "4c", 0.2714, 0.25, 0.8563], ["H", "4c", 0.3166, 0.25, 0.0586], ["H", "8d", 0.0152, 0.5786, 0.8326], ["H", "8d", 0.0957, 0.5714, 0.1251], ["H", "8d", 0.1258, 0.1004, 0.0221], ["Nb", "4c", 0.1334, 0.25, 0.4737], ["O", "4c", 0.232, 0.25, 0.9777], ["O", "4c", 0.4825, 0.25, 0.1711], ["F", "4c", 0.3323, 0.25, 0.6374], ["F", "8d", 0.073, 0.1, 0.6437], ["F", "8d", 0.2419, 0.0936, 0.3492]], "relaxed_in": "r²SCAN+rVV10", "starting_structure": "a calculated one from the Materials Project"}, "values": {"r²SCAN_gap_without_the_coupling_eV": 5.36, "r²SCAN_gap_with_the_coupling_eV": 5.36, "valence_top_at": "Γ", "conduction_bottom_at": "Γ", "valence_spin_splitting_meV": 0, "valence_spin_splitting_coefficient_α_eV_Å": 0, "conduction_spin_splitting_meV": 0, "conduction_spin_splitting_coefficient_α_eV_Å": 0}, "ground_state": {"method": "r²SCAN+rVV10", "program": "dft", "energy_above_hull_meV_per_atom": 68, "magnetic_order": "none"}, "notes_on_the_results": {"notes": ["Without the coupling, neither edge is a threefold level that lies clear of the other bands, so no split-off energy is given."]}, "run_times": {"this_property": ["r²SCAN single point, 2 runs (72 atoms): 7 s (3×3×3 k-mesh) and 17 s (72 k-points) on 16 vCPUs (Intel Xeon).", "r²SCAN single point with band energies, 2 runs (72 atoms, 3×3×3 k-mesh): 17 s (bands at 4 k-points) and 24 s (bands at 42 k-points) on 16 vCPUs (Intel Xeon).", "r²SCAN+SOC single point with band energies (72 atoms, 3×3×3 k-mesh, with a search for the band edges over many further k-points): 59 s on 16 vCPUs (Intel Xeon).", "Together these used 33 vCPU-minutes."]}}